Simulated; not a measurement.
{"formula": "SrCaNi(PO4)2", "space_group": "P-1", "property": "relaxed structure and formation energy", "method": {"name": "r²SCAN+U (U = 2.4 eV on Ni)", "program": "dft", "known_error": "On oxides and halides with a U in our tests, it missed measured formation enthalpies by 0.03 eV per atom and volumes by 1% on average. Its competing phases and elements may have used any of our builds. Put on one zero, their energies agreed within 0.13 meV per atom in nine of ten, but about one magnetic run in fifty ended in another state."}, "notes": ["A learned potential took the relaxation's first steps, and DFT finished it. No distortion of lower symmetry was looked for, except any that an order of spins or orbitals brings, so the crystal may be unstable against one.", "The hull is built from a list of measured and predicted phases of these elements, in the same method. Most of those were relaxed by a learned potential and then loosely by DFT, which in a few left the potential's cell as it was.", "The energies of the metals with a U, and of O₂, F₂ and Cl₂, each have a shift that is fitted to measured formation enthalpies.", "A label such as P1 counts that element's sites, in the structure's order.", "Our list of phases has no other structure of this formula, so none was compared.", "The relaxed crystal is itself among the listed phases, one from the Materials Project.", "Its gap is called direct or indirect in the zone of the magnetic cell, which is twice as large as the crystal's primitive cell and folds its bands.", "In our tests on oxides of divalent Mn or Ni, the gap in r²SCAN with a U was mostly too narrow, by up to 1.8 eV.", "r²SCAN+U can choose the wrong magnetic order, or give one to a crystal that really has none."], "structure": {"cell": {"a": 5.627, "b": 6.855, "c": 9.312, "alpha": 109.12, "beta": 101.34, "gamma": 98.41}, "sites": [["Sr", "2i", 0.23, 0.1931, 0.4343], ["Ca", "2i", 0.5139, 0.4238, 0.164], ["Ni", "2i", 0.1425, 0.852, 0.0585], ["P", "2i", 0.1134, 0.5827, 0.2746], ["P", "2i", 0.3434, 0.0339, 0.7998], ["O", "2i", 0.0838, 0.4095, 0.1109], ["O", "2i", 0.1094, 0.4578, 0.6596], ["O", "2i", 0.1335, 0.9666, 0.8737], ["O", "2i", 0.1452, 0.7997, 0.2578], ["O", "2i", 0.2353, 0.0048, 0.6301], ["O", "2i", 0.3541, 0.5664, 0.3797], ["O", "2i", 0.4557, 0.0999, 0.1906], ["O", "2i", 0.4887, 0.2646, 0.905]], "relaxed_in": "r²SCAN+U (U = 2.4 eV on Ni)", "before_relaxation": {"source": "a calculated one from the Materials Project", "space_group": "P-1", "cell": {"a": 5.72, "b": 6.928, "c": 9.448, "alpha": 109.41, "beta": 101.9, "gamma": 98.52}, "sites": [["Sr", "2i", 0.2367, 0.1917, 0.4398], ["Ca", "2i", 0.4956, 0.4193, 0.1611], ["Ni", "2i", 0.1527, 0.8504, 0.0595], ["P", "2i", 0.1039, 0.5827, 0.272], ["P", "2i", 0.3411, 0.0308, 0.7996], ["O", "2i", 0.0738, 0.4096, 0.1084], ["O", "2i", 0.1238, 0.4509, 0.668], ["O", "2i", 0.1384, 0.9667, 0.8763], ["O", "2i", 0.152, 0.8011, 0.2586], ["O", "2i", 0.2261, 0.0028, 0.6311], ["O", "2i", 0.3375, 0.5599, 0.3791], ["O", "2i", 0.4593, 0.1034, 0.1963], ["O", "2i", 0.4927, 0.2619, 0.906]]}}, "values": {"formation_energy_eV_per_atom": -2.81, "energy_above_hull_meV_per_atom": 22, "band_gap_eV": 3.71, "gap_is_direct": true, "least_direct_gap_eV": 3.71, "density_g_per_cm3": 3.86, "volume_Å3_per_atom": 12.47, "magnetic_order": "antiferromagnetic", "kind_of_order_is_decided_in_this_method": true, "net_moment_μB_per_formula_unit": 0.0, "dimensions_of_bonding": 3, "is_polar": false, "nearest_neighbours_Å": {"P–O": 1.51, "Ni–O": 2.0, "Ca–O": 2.26, "Sr–O": 2.55}, "neighbours": {"Sr": "8 O at 2.55 to 2.93 Å [2 more O at 3.49 to 3.55 Å]", "Ca": "6 O at 2.26 to 2.42 Å [CaO₆ octahedron, angles 63 to 119°]", "Ni": "6 O at 2.00 to 2.33 Å [NiO₆ octahedron, uneven bonds, angles 67 to 106°]", "P1 and P2": "4 O at 1.51 to 1.57 Å", "O1": "1 P at 1.56 Å, 1 Ni at 2.00 Å (P–O–Ni 145°) and 1 Ca at 2.35 Å", "O2": "1 P at 1.53 Å, 1 Ca at 2.26 Å and 1 Sr at 2.57 Å", "O3": "1 P at 1.57 Å, 2 Ni at 2.11 and 2.19 Å and 1 Sr at 2.93 Å", "O4": "1 P at 1.54 Å, 1 Ni at 2.00 Å (P–O–Ni 126°) and 1 Sr at 2.57 Å", "O5": "1 P at 1.51 Å and 2 Sr at 2.55 and 2.62 Å", "O6": "1 P at 1.55 Å, 1 Ca at 2.34 Å and 2 Sr at 2.57 and 2.79 Å", "O7": "1 P at 1.56 Å, 1 Ni at 2.10 Å, 1 Ca at 2.30 Å and 1 Sr at 2.76 Å", "O8": "1 P at 1.56 Å, 2 Ca at 2.26 and 2.42 Å and 1 Ni at 2.33 Å"}, "shortest_distances_of_other_pairs_Å": {"Ni–Ni": 3.1, "Sr–Ni": 3.4, "Ca–Ni": 3.42, "Ca–Ca": 3.52, "Sr–Ca": 3.65}, "lowest_mixture_of_other_formulas": [{"formula": "Ca3(PO4)2", "space_group": "R3", "share_of_atoms": 0.333, "formation_energy_eV_per_atom": -3.229, "structure_is_from": "the Materials Project"}, {"formula": "Sr2Ni(PO4)2", "space_group": "P2_1/c", "share_of_atoms": 0.333, "formation_energy_eV_per_atom": -2.841, "structure_is_from": "the Materials Project"}, {"formula": "SrNi2(PO4)2", "space_group": "P-1", "share_of_atoms": 0.333, "formation_energy_eV_per_atom": -2.425, "structure_is_from": "the Materials Project"}], "energy_above_that_mixture_meV_per_atom": 22}, "notes_on_the_results": {"notes": ["Through its 8 O, Sr shares a face with 1 Ni, edges with 2 Sr, 2 Ca and 1 P, and corners with 1 Ni and 6 P. Through its 6 O, Ca shares edges with 2 Sr, 1 Ca and 1 P, and corners with 4 Ni and 4 P. Through its 6 O, Ni shares a face with 1 Sr, edges with 1 Ni and 1 P, and corners with 1 Sr, 4 Ca and 4 P. Through its 4 O, P1 shares an edge with 1 Ca, and corners with 4 Sr, 1 Ca and 2 Ni. Through its 4 O, P2 shares edges with 1 Sr and 1 Ni, and corners with 2 Sr, 3 Ca and 2 Ni.", "The formation energy is relative to fcc Sr (ferromagnetic in r²SCAN, unlike the real metal; the moments lower that metal by about 8 meV per Sr atom), fcc Ca, Ni's fitted energy, black P (measured enthalpies usually start from red P or else from white P, which lies higher) and O₂'s fitted energy.", "Occupations of the d shells' natural orbitals, out of 1 for each spin, with U = 2.4 eV on Ni: Ni, majority 1.00 × 4, 0.99 and minority 1.00 × 3, 0.14, 0.10."]}, "run_times": {"relaxation_and_ground_state": ["The learned potential PET-OMat, first guess at the structure, which DFT may not use (26 atoms): 11 s on 4 vCPUs (AMD EPYC).", "r²SCAN+U single point, 27 runs: from 8 s (26 atoms, 36 k-points, light settings) to 71 s (52 atoms, 80 k-points, spin-polarised) on 16 vCPUs (AMD EPYC), summing to 8.5 min.", "r²SCAN+U relaxation (26 atoms, 36 k-points, spin-polarised, 6 steps): 24 s on 16 vCPUs (AMD EPYC).", "r²SCAN+U single point with band energies, 2 runs (52 atoms, 80 k-points, spin-polarised): 1.7 min (bands at 40 k-points) and 2.8 min (bands at 96 k-points) on 16 vCPUs (AMD EPYC).", "Together these used 3.6 vCPU-hours."]}}